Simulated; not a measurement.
{"formula": "Nb6Mo5Rh", "space_group": "Immm", "property": "electric field gradients and quadrupole couplings", "method": {"name": "r²SCAN", "program": "dft", "known_error": "In our tests on 74 crystals, 83 quadrupole couplings of various elements lay typically 10% from the measured ones, and within 25% four times in five, though small ones can be far off."}, "caution": "Some of these results are doubtful; see the notes after them.", "structure": {"cell": {"a": 4.539, "b": 6.414, "c": 13.634}, "sites": [["Nb", "4g", 0, 0.2464, 0], ["Nb", "8l", 0, 0.2517, 0.3324], ["Mo", "2b", 0, 0.5, 0.5], ["Mo", "4i", 0, 0, 0.1668], ["Mo", "4j", 0.5, 0, 0.3359], ["Rh", "2c", 0.5, 0.5, 0]], "relaxed_in": "r²SCAN", "starting_structure": "a calculated one from the Alexandria database"}, "values": {"sites": null}, "ground_state": {"method": "r²SCAN", "program": "dft", "energy_above_hull_meV_per_atom": 0, "magnetic_order": "none"}, "notes_on_the_results": {"notes": ["The gradients are for atoms at rest. Vzz is the tensor's principal value of largest size, in 10²¹ V/m², and η its asymmetry. C_Q is the size of eQVzz/h, for ⁹³Nb, which has spin 9/2 and Q = −320 mb (Stone, IAEA, INDC(NDS)-0833, 2021). A site's number counts its element's sites in the structure's order. None is given as a value, since a gradient at Nb didn't settle.", "The gradient at Nb1 didn't settle, since its Vzz of about +0.57 changes by 0.16 on a coarser mesh of k-points.", "The gradient at Nb2 didn't settle, since its Vzz of about −0.40 changes by 0.17 on a coarser mesh of k-points.", "Vzz at other sites: Mo1 +8.42, Mo2 −0.19, Mo3 −4.35, Rh +1.67. Vzz at Mo2 is unsure, since it changes much with the k-points.", "At another element's site that isn't called unsure, a coarser mesh of k-points may change the gradient by up to a quarter, or by 0.04 × 10²¹ V/m² where it is small."]}, "run_times": {"this_property": ["r²SCAN single point with electric field gradients, 2 runs (12 atoms): 11 s (480 k-points) and 14 s (960 k-points) on 16 vCPUs (AMD EPYC)."]}}